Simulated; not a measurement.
{"material": "TiIr₃ on 3C-SiC(001)", "family": "contacts to silicon carbide", "design": {"semiconductor": "3C-SiC", "face": "(001)", "contact": "TiIr3"}, "name": "TiIr₃ on 3C-SiC(001)", "semiconductor": "3C-SiC", "semiconductor_face": "(001)", "contact": "TiIr3", "contact_structure": "relaxed from COD 1523588", "contact_space_group": "Pm-3m", "spin": "none, so any magnetic order is left out", "terminating_element": null, "segregated_element": null, "method": "Periodic cells of alternating semiconductor and contact, each with two interfaces and its own orientation of the contact, which takes the strain. The learned potential PET-MAD chose each cell's endings and arrangement. Our DFT code then relaxed all but the semiconductor's middle in r²SCAN (PAW, 480 eV). A barrier joins r²SCAN's Fermi level to the bulk's HSE06 band edges through the electrostatic potential in that middle, with spin–orbit coupling in the valence edge. It and the interface energy are means of the cell's two interfaces. The interface energy is against the bulk semiconductor and the strained contact, whose strain energy is the learned potential's, at the chemical potentials given, which are in the middle of any range that is left free, and against the pure element for any added atoms. That with no reservoir has each cell at the potentials that favour it least, of those that the two crystals allow. A relaxation has settled once its forces are under 0.12 eV/Å and the next step promises under 0.03 eV, or once they are under 0.35 eV/Å and two steps have gained under 0.03 eV.", "check_against_measurements": {"summary": "This method failed its comparison with measurements on such contacts. Against 8 published barriers of cleanly laid or reacted contacts on bare 6H-SiC, it was 0.39 eV off (root mean square), and 0.18 eV too high on average. Seven more, on oxygen-covered 3C-SiC, were 0.71 eV too low. Over all 15, the difference between two contacts was 0.51 eV off, which is worse than the 0.41 eV of predicting none, and had the right sign in only 12 of 23 pairs that differ by 0.2 eV or more. Most compounds, and interface energies, are unchecked. The calculated gaps are 0.11 to 0.14 eV under the measured ones in Hara's thesis (Kyoto University). So these values are this method's, and aren't known to be a real contact's.", "properties": {}}, "notes": ["with one cell, the barrier is that of the arrangement found, and another search could give a different one", "every interface is clean and at 0 K; the search lets the outer 3 to 4 Å of each crystal mix, which for a reactive metal can take up most or all of the contact, as that may be only 11 Å thick", "the search is short and can miss the lowest arrangement, and the barriers have no image lowering or band bending", "the k-mesh is shifted to leave out the zone's centre, so states at a band's very edge aren't sampled; a negative barrier means that the Fermi level lies in the band, and its size is rough", "VASP supplied the band edges' small steps from the k-mesh to the true extrema, and the spin–orbit shift"], "electron_barrier_eV": 0.71, "hole_barrier_eV": 1.51, "hse06_band_gap_eV": 2.22, "interface_energy_J_per_m2": 1.94, "interface_energy_with_no_reservoir_J_per_m2": 2.8, "values_are": "means over the cells", "cells_without_a_result": 0, "barrier_standard_error_eV": 0.27, "barrier_standard_error_is": "from the 0.27 eV by which such a contact's cells usually scatter", "chemical_potentials_against_the_elements_eV": {"Si": -0.36, "C": -0.36, "Ti": -1.57, "Ir": -0.52}, "cells": [{"contact_face": "(100)", "contact_strains_percent": [1.1, 1.1], "area_angstrom2": 75.8, "formula": "C72Ir55Si80Ti15", "electron_barrier_eV": 0.71, "hole_barrier_eV": 1.51, "interface_energy_J_per_m2": 1.94, "k_mesh": [4, 4, 1], "largest_force_eV_per_angstrom": 0.101, "relaxation_settled": true, "thickest_mixed_layer_angstrom": 0.0, "contact_atoms": 70, "contact_atoms_over_3.6_angstrom_from_the_semiconductors": 50, "structure_from_the_learned_potential": {"lattice_angstrom": [[6.157, 6.157, 0.0], [-6.157, 6.157, 0.0], [0.176, -5.315, 34.983]], "species": ["Ir", "Ti", "Ir", "Ir", "Ir", "Ir", "Ti", "Ti", "Ti", "Ti", "Ir", "Ir", "Ir", "Ir", "Ir", "Ir", "Ir", "Ir", "Ir", "Ir", "Si", "Si", "Si", "Si", "Si", "Si", "Si", "Si", "C", "C", "C", "C", "C", "C", "C", "C", "Si", "Si", "Si", "Si", "Si", "Si", "Si", "Si", "C", "C", "C", "C", "C", "C", "C", "C", "Si", "Si", "Si", "Si", "Si", "Si", "Si", "Si", "C", "C", "C", "C", "C", "C", "C", "C", "Si", "Si", "Si", "Si", "Si", "Si", "Si", "Si", "C", "C", "C", "C", "C", "C", "C", "C", "Si", "Si", "Si", "Si", "Si", "Si", "Si", "Si", "C", "C", "C", "C", "C", "C", "C", "C", "Si", "Si", "Si", "Si", "Si", "Si", "Si", "Si", "C", "C", "C", "C", "C", "C", "C", "C", "Si", "Si", "Si", "Si", "Si", "Si", "Si", "Si", "C", "C", "C", "C", "C", "C", "C", "C", "Si", "Si", "Si", "Si", "Si", "Si", "Si", "Si", "C", "C", "C", "C", "C", "C", "C", "C", "Si", "Si", "Si", "Si", "Si", "Si", "Si", "Si", "C", "C", "C", "C", "C", "C", "C", "C", "Si", "Si", "Si", "Si", "Si", "Si", "Si", "Si", "Ir", "Ir", "Ir", "Ir", "Ir", "Ir", "Ir", "Ir", "Ir", "Ir", "Ti", "Ti", "Ti", "Ti", "Ir", "Ir", "Ir", "Ir", "Ir", "Ti", "Ir", "Ir", "Ir", "Ir", "Ir", "Ir", "Ir", "Ir", "Ir", "Ir", "Ti", "Ti", "Ti", "Ti", "Ti", "Ir", "Ir", "Ir", "Ir", "Ir", "Ir", "Ir", "Ir", "Ir", "Ir", "Ir", "Ir", "Ir", "Ir", "Ir"], "cartesian_positions_angstrom": [[3.506, 3.912, -14.2], [-1.445, 7.67, -14.253], [-0.21, 5.251, -14.182], [1.043, 8.846, -14.18], [-1.444, 1.515, -14.179], [-3.94, 6.494, -14.173], [-0.244, 11.385, -14.23], [1.012, 2.703, -14.232], [-2.621, 3.938, -14.219], [2.248, 6.491, -14.219], [-4.506, 4.58, -12.503], [1.669, 4.589, -12.494], [-0.811, 9.542, -12.4], [4.108, 5.775, -12.387], [-2.086, 5.77, -12.39], [-0.804, 3.379, -12.362], [0.381, 0.962, -12.279], [2.868, 8.205, -12.256], [0.305, 7.095, -12.246], [-3.23, 8.24, -12.239], [-1.522, 1.543, -10.56], [-1.502, 7.698, -10.564], [-4.575, 7.687, -10.346], [-1.431, 4.622, -10.366], [1.564, 7.707, -10.342], [-1.28, 10.787, -10.342], [1.371, 4.618, -10.268], [1.247, 10.776, -10.256], [-1.551, 9.213, -9.293], [-1.57, 3.067, -9.289], [-1.514, 6.188, -9.293], [4.644, 6.206, -9.284], [1.506, 3.065, -9.24], [1.567, 6.168, -9.236], [-4.591, 6.174, -9.222], [1.508, 9.219, -9.219], [-3.071, 9.229, -8.193], [3.116, 6.16, -8.182], [3.072, 9.232, -8.181], [-3.047, 6.158, -8.179], [0.001, 6.179, -8.168], [-0.038, 3.072, -8.169], [0.003, 0.03, -8.163], [-0.034, 9.224, -8.159], [3.088, 4.615, -7.097], [-0.008, 4.626, -7.092], [-3.069, 4.616, -7.089], [-0.01, 10.785, -7.087], [-3.073, 7.697, -7.086], [3.081, 7.696, -7.082], [-0.008, 1.553, -7.064], [-0.008, 7.698, -7.063], [1.541, 4.619, -6.003], [-4.618, 4.621, -6.0], [4.617, 4.62, -5.99], [-1.539, 4.619, -5.989], [-4.615, 7.701, -5.993], [1.541, 7.697, -5.99], [4.612, 7.699, -5.982], [-1.544, 7.697, -5.982], [-1.54, 3.081, -4.896], [-1.542, 6.157, -4.896], [-4.618, 6.159, -4.903], [1.541, 3.083, -4.903], [1.54, 6.155, -4.903], [1.54, 9.239, -4.903], [-1.54, 9.238, -4.897], [4.615, 6.158, -4.897], [0.0, 0.0, -3.81], [0.0, 3.079, -3.81], [-3.079, 3.079, -3.81], [-3.079, 6.157, -3.81], [3.079, 3.079, -3.81], [3.079, 6.157, -3.81], [0.0, 6.157, -3.81], [0.0, 9.236, -3.81], [0.0, 1.539, -2.721], [0.0, 4.618, -2.721], [-3.079, 4.618, -2.721], [-3.079, 7.696, -2.721], [3.079, 4.618, -2.721], [3.079, 7.696, -2.721], [0.0, 7.696, -2.721], [0.0, 10.775, -2.721], [1.539, 10.775, -1.633], [1.539, 1.539, -1.633], [4.618, 7.696, -1.633], [-1.539, 4.618, -1.633], [-1.539, 7.696, -1.633], [4.618, 4.618, -1.633], [1.539, 4.618, -1.633], [1.539, 7.696, -1.633], [-4.618, 6.157, -0.544], [1.539, 3.079, -0.544], [-1.539, 3.079, -0.544], [-1.539, 6.157, -0.544], [-1.539, 9.236, -0.544], [4.618, 6.157, -0.544], [1.539, 6.157, -0.544], [1.539, 9.236, -0.544], [-3.079, 3.079, 0.544], [-3.079, 6.157, 0.544], [0.0, 0.0, 0.544], [0.0, 3.079, 0.544], [0.0, 6.157, 0.544], [0.0, 9.236, 0.544], [3.079, 3.079, 0.544], [3.079, 6.157, 0.544], [-3.079, 4.618, 1.633], [-3.079, 7.696, 1.633], [0.0, 1.539, 1.633], [0.0, 4.618, 1.633], [0.0, 7.696, 1.633], [0.0, 10.775, 1.633], [3.079, 4.618, 1.633], [3.079, 7.696, 1.633], [4.618, 7.696, 2.721], [-1.539, 4.618, 2.721], [-4.618, 4.618, 2.721], [1.539, 1.539, 2.721], [1.539, 4.618, 2.721], [1.539, 7.696, 2.721], [-1.539, 7.696, 2.721], [4.618, 4.618, 2.721], [-1.539, 3.079, 3.81], [-1.539, 6.157, 3.81], [-4.618, 6.157, 3.81], [1.539, 3.079, 3.81], [1.539, 6.157, 3.81], [1.539, 9.236, 3.81], [-1.539, 9.236, 3.81], [4.618, 6.157, 3.81], [0.0, 0.003, 4.895], [-0.001, 3.074, 4.9], [-3.079, 3.074, 4.911], [-3.078, 6.154, 4.901], [3.08, 3.076, 4.908], [3.079, 6.155, 4.902], [-0.0, 6.16, 4.895], [0.002, 9.231, 4.902], [-0.001, 4.622, 5.971], [0.007, 10.78, 5.973], [-0.005, 1.534, 5.994], [-0.002, 7.69, 5.996], [3.083, 4.623, 5.997], [-3.083, 7.685, 5.998], [-3.074, 4.622, 6.001], [3.073, 7.685, 6.006], [1.523, 4.648, 7.068], [-1.515, 10.768, 7.074], [-4.63, 4.651, 7.076], [-1.519, 4.613, 7.078], [-1.542, 7.661, 7.089], [1.533, 1.54, 7.091], [4.616, 7.658, 7.095], [1.532, 7.689, 7.104], [1.519, 3.105, 8.127], [-1.53, 9.205, 8.132], [-1.533, 3.05, 8.146], [1.519, 9.266, 8.149], [1.514, 6.166, 8.2], [4.66, 6.126, 8.195], [-4.635, 6.18, 8.194], [-1.507, 6.128, 8.198], [3.073, 3.364, 9.166], [-3.084, 3.31, 9.177], [0.007, 3.044, 9.249], [3.087, 5.894, 9.252], [-0.013, 9.182, 9.255], [-3.076, 5.991, 9.263], [0.001, 6.114, 9.466], [0.006, 12.289, 9.465], [0.546, 7.834, 11.147], [-0.596, 4.301, 11.156], [0.508, 1.736, 11.164], [-0.577, 10.383, 11.189], [-4.317, 5.403, 11.28], [4.238, 6.654, 11.303], [1.852, 5.413, 11.305], [-1.931, 6.689, 11.293], [3.052, 9.087, 11.402], [-3.114, 9.107, 11.411], [-1.206, 2.355, 13.126], [-3.762, 7.224, 13.125], [1.162, 9.743, 13.136], [3.685, 4.846, 13.135], [-1.203, 8.541, 13.086], [-0.021, 12.207, 13.097], [1.152, 3.56, 13.094], [-2.446, 4.809, 13.095], [2.372, 7.252, 13.112], [-0.03, 6.05, 13.156], [0.583, 1.735, 15.048], [-0.64, 10.356, 15.049], [-1.871, 6.669, 15.042], [3.05, 9.121, 15.017], [1.807, 5.42, 15.05], [-0.652, 4.196, 15.051], [4.279, 6.66, 15.041], [-3.108, 9.12, 15.0], [-4.336, 5.428, 15.045], [0.588, 7.894, 15.051], [-1.274, 2.348, 16.942], [3.649, 4.811, 16.942], [-3.724, 7.277, 16.94], [1.208, 9.748, 16.943], [-0.03, 6.042, 16.951], [1.215, 3.577, 16.949], [-0.035, 12.198, 16.95], [-1.271, 8.515, 16.949], [-2.495, 4.818, 16.948], [2.424, 7.265, 16.949], [0.588, 1.728, 18.844], [-0.646, 10.359, 18.849], [-1.881, 6.66, 18.851], [3.044, 9.127, 18.84], [1.82, 5.428, 18.89], [-0.636, 4.187, 18.837], [4.271, 6.665, 18.85], [-3.107, 9.119, 18.851], [-4.341, 5.431, 18.876], [0.581, 7.898, 18.843]]}, "structure_relaxed_in_r2scan": {"lattice_angstrom": [[6.157, 6.157, 0.0], [-6.157, 6.157, 0.0], [0.244, -5.331, 34.943]], "species": ["Ir", "Ti", "Ir", "Ir", "Ir", "Ir", "Ti", "Ti", "Ti", "Ti", "Ir", "Ir", "Ir", "Ir", "Ir", "Ir", "Ir", "Ir", "Ir", "Ir", "Si", "Si", "Si", "Si", "Si", "Si", "Si", "Si", "C", "C", "C", "C", "C", "C", "C", "C", "Si", "Si", "Si", "Si", "Si", "Si", "Si", "Si", "C", "C", "C", "C", "C", "C", "C", "C", "Si", "Si", "Si", "Si", "Si", "Si", "Si", "Si", "C", "C", "C", "C", "C", "C", "C", "C", "Si", "Si", "Si", "Si", "Si", "Si", "Si", "Si", "C", "C", "C", "C", "C", "C", "C", "C", "Si", "Si", "Si", "Si", "Si", "Si", "Si", "Si", "C", "C", "C", "C", "C", "C", "C", "C", "Si", "Si", "Si", "Si", "Si", "Si", "Si", "Si", "C", "C", "C", "C", "C", "C", "C", "C", "Si", "Si", "Si", "Si", "Si", "Si", "Si", "Si", "C", "C", "C", "C", "C", "C", "C", "C", "Si", "Si", "Si", "Si", "Si", "Si", "Si", "Si", "C", "C", "C", "C", "C", "C", "C", "C", "Si", "Si", "Si", "Si", "Si", "Si", "Si", "Si", "C", "C", "C", "C", "C", "C", "C", "C", "Si", "Si", "Si", "Si", "Si", "Si", "Si", "Si", "Ir", "Ir", "Ir", "Ir", "Ir", "Ir", "Ir", "Ir", "Ir", "Ir", "Ti", "Ti", "Ti", "Ti", "Ir", "Ir", "Ir", "Ir", "Ir", "Ti", "Ir", "Ir", "Ir", "Ir", "Ir", "Ir", "Ir", "Ir", "Ir", "Ir", "Ti", "Ti", "Ti", "Ti", "Ti", "Ir", "Ir", "Ir", "Ir", "Ir", "Ir", "Ir", "Ir", "Ir", "Ir", "Ir", "Ir", "Ir", "Ir", "Ir"], "cartesian_positions_angstrom": [[3.485, 3.98, -14.184], [-1.459, 7.725, -14.274], [-0.242, 5.287, -14.163], [1.02, 8.881, -14.155], [-1.468, 1.564, -14.172], [-3.947, 6.554, -14.152], [-0.252, 11.424, -14.236], [0.994, 2.753, -14.232], [-2.658, 3.999, -14.227], [2.235, 6.526, -14.221], [-4.518, 4.627, -12.489], [1.642, 4.634, -12.49], [-0.82, 9.649, -12.374], [4.091, 5.827, -12.389], [-2.113, 5.785, -12.372], [-0.83, 3.421, -12.358], [0.355, 1.018, -12.274], [2.851, 8.236, -12.251], [0.26, 7.132, -12.228], [-3.21, 8.292, -12.207], [-1.52, 1.558, -10.563], [-1.502, 7.704, -10.532], [-4.584, 7.681, -10.35], [-1.449, 4.64, -10.362], [1.557, 7.714, -10.346], [-1.349, 10.756, -10.338], [1.39, 4.611, -10.265], [1.333, 10.763, -10.256], [-1.552, 9.209, -9.257], [-1.566, 3.068, -9.288], [-1.516, 6.197, -9.272], [4.648, 6.194, -9.296], [1.512, 3.057, -9.232], [1.562, 6.17, -9.234], [-4.594, 6.163, -9.217], [1.508, 9.218, -9.207], [-3.076, 9.221, -8.173], [3.114, 6.155, -8.181], [3.073, 9.226, -8.174], [-3.049, 6.156, -8.163], [0.002, 6.184, -8.159], [-0.037, 3.075, -8.164], [0.004, 0.028, -8.158], [-0.032, 9.221, -8.139], [3.085, 4.612, -7.091], [-0.007, 4.627, -7.087], [-3.066, 4.611, -7.084], [-0.008, 10.783, -7.08], [-3.075, 7.694, -7.071], [3.084, 7.691, -7.08], [-0.009, 1.552, -7.062], [-0.005, 7.694, -7.051], [1.54, 4.621, -5.999], [-4.615, 4.62, -5.998], [4.616, 4.622, -5.99], [-1.539, 4.619, -5.986], [-4.615, 7.697, -5.987], [1.544, 7.696, -5.987], [4.612, 7.695, -5.982], [-1.544, 7.695, -5.975], [-1.539, 3.079, -4.897], [-1.54, 6.155, -4.893], [-4.619, 6.156, -4.9], [1.54, 3.083, -4.903], [1.54, 6.157, -4.9], [1.542, 9.238, -4.902], [-1.54, 9.241, -4.897], [4.616, 6.157, -4.895], [0.0, 0.0, -3.81], [0.0, 3.079, -3.81], [-3.079, 3.079, -3.81], [-3.079, 6.157, -3.81], [3.079, 3.079, -3.81], [3.079, 6.157, -3.81], [0.0, 6.157, -3.81], [0.0, 9.236, -3.81], [0.0, 1.539, -2.721], [0.0, 4.618, -2.721], [-3.079, 4.618, -2.721], [-3.079, 7.696, -2.721], [3.079, 4.618, -2.721], [3.079, 7.696, -2.721], [0.0, 7.696, -2.721], [0.0, 10.775, -2.721], [1.539, 10.775, -1.633], [1.539, 1.539, -1.633], [4.618, 7.696, -1.633], [-1.539, 4.618, -1.633], [-1.539, 7.696, -1.633], [4.618, 4.618, -1.633], [1.539, 4.618, -1.633], [1.539, 7.696, -1.633], [-4.618, 6.157, -0.544], [1.539, 3.079, -0.544], [-1.539, 3.079, -0.544], [-1.539, 6.157, -0.544], [-1.539, 9.236, -0.544], [4.618, 6.157, -0.544], [1.539, 6.157, -0.544], [1.539, 9.236, -0.544], [-3.079, 3.079, 0.544], [-3.079, 6.157, 0.544], [0.0, 0.0, 0.544], [0.0, 3.079, 0.544], [0.0, 6.157, 0.544], [0.0, 9.236, 0.544], [3.079, 3.079, 0.544], [3.079, 6.157, 0.544], [-3.079, 4.618, 1.633], [-3.079, 7.696, 1.633], [0.0, 1.539, 1.633], [0.0, 4.618, 1.633], [0.0, 7.696, 1.633], [0.0, 10.775, 1.633], [3.079, 4.618, 1.633], [3.079, 7.696, 1.633], [4.618, 7.696, 2.721], [-1.539, 4.618, 2.721], [-4.618, 4.618, 2.721], [1.539, 1.539, 2.721], [1.539, 4.618, 2.721], [1.539, 7.696, 2.721], [-1.539, 7.696, 2.721], [4.618, 4.618, 2.721], [-1.539, 3.079, 3.81], [-1.539, 6.157, 3.81], [-4.618, 6.157, 3.81], [1.539, 3.079, 3.81], [1.539, 6.157, 3.81], [1.539, 9.236, 3.81], [-1.539, 9.236, 3.81], [4.618, 6.157, 3.81], [-0.001, 0.006, 4.894], [-0.001, 3.075, 4.897], [-3.078, 3.078, 4.909], [-3.078, 6.158, 4.899], [3.08, 3.079, 4.906], [3.08, 6.158, 4.9], [-0.001, 6.164, 4.891], [-0.0, 9.234, 4.898], [-0.003, 4.623, 5.963], [0.013, 10.784, 5.974], [-0.006, 1.535, 5.991], [-0.004, 7.696, 5.984], [3.085, 4.626, 5.992], [-3.086, 7.687, 5.992], [-3.071, 4.624, 5.998], [3.071, 7.689, 6.0], [1.524, 4.65, 7.051], [-1.513, 10.772, 7.068], [-4.623, 4.656, 7.078], [-1.514, 4.617, 7.07], [-1.543, 7.67, 7.075], [1.53, 1.547, 7.085], [4.614, 7.662, 7.091], [1.524, 7.695, 7.084], [1.524, 3.111, 8.12], [-1.533, 9.215, 8.128], [-1.526, 3.056, 8.144], [1.52, 9.263, 8.144], [1.514, 6.17, 8.168], [4.654, 6.127, 8.208], [-4.627, 6.186, 8.2], [-1.501, 6.135, 8.182], [3.068, 3.283, 9.169], [-3.084, 3.23, 9.178], [0.018, 3.062, 9.258], [3.058, 5.972, 9.25], [-0.016, 9.204, 9.261], [-3.057, 6.07, 9.276], [0.008, 6.123, 9.442], [0.017, 12.298, 9.473], [0.595, 7.83, 11.115], [-0.574, 4.357, 11.139], [0.534, 1.766, 11.164], [-0.521, 10.42, 11.187], [-4.278, 5.448, 11.274], [4.284, 6.687, 11.3], [1.945, 5.438, 11.281], [-1.912, 6.73, 11.286], [3.097, 9.131, 11.403], [-3.076, 9.134, 11.4], [-1.173, 2.385, 13.136], [-3.704, 7.277, 13.139], [1.209, 9.776, 13.142], [3.725, 4.866, 13.141], [-1.142, 8.565, 13.058], [0.022, 12.241, 13.086], [1.177, 3.602, 13.067], [-2.412, 4.861, 13.079], [2.436, 7.288, 13.096], [0.026, 6.077, 13.184], [0.624, 1.764, 15.031], [-0.6, 10.395, 15.028], [-1.829, 6.699, 15.023], [3.094, 9.162, 15.023], [1.856, 5.451, 15.03], [-0.597, 4.233, 15.034], [4.316, 6.693, 15.024], [-3.061, 9.154, 14.992], [-4.294, 5.461, 15.028], [0.633, 7.928, 15.033], [-1.225, 2.386, 16.923], [3.698, 4.838, 16.926], [-3.681, 7.313, 16.922], [1.254, 9.78, 16.927], [0.025, 6.08, 16.936], [1.259, 3.611, 16.928], [0.008, 12.238, 16.928], [-1.223, 8.546, 16.928], [-2.446, 4.851, 16.927], [2.47, 7.303, 16.927], [0.628, 1.768, 18.826], [-0.6, 10.39, 18.83], [-1.833, 6.692, 18.829], [3.092, 9.159, 18.82], [1.864, 5.463, 18.855], [-0.595, 4.225, 18.822], [4.322, 6.694, 18.831], [-3.064, 9.15, 18.829], [-4.298, 5.467, 18.836], [0.626, 7.93, 18.826]]}}], "notes_on_the_results": {"notes": ["the search could add or remove atoms at the chemical potentials given, as if from a reservoir, and the interface energy includes what that gained; had the two crystals been their only source, with pure elements left over, the same cells would give 2.80 J/m², or less if those elements reacted in turn"]}, "run_times": ["structure search with the learned potential PET-MAD (222 atoms): 1,482 s on 16 vCPUs (AMD EPYC).", "r²SCAN relaxation in our DFT code (222 atoms): 795 s on 16 vCPUs (Intel Xeon).", "r²SCAN single point in our DFT code (222 atoms): 1,176 s on 16 vCPUs (AMD EPYC)."]}